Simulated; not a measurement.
{"formula": "Li2InI3", "space_group": "C2/m", "property": "electric field gradients and quadrupole couplings", "method": {"name": "r²SCAN+rVV10", "program": "dft", "known_error": "In our tests on 74 crystals, 83 quadrupole couplings of various elements lay typically 10% from the measured ones, and within 25% four times in five, though small ones can be far off."}, "notes": ["The gradients are for atoms at rest. Vzz is the tensor's principal value of largest size. A coupling is the size of eQVzz/h, for the isotope's tabulated quadrupole moment Q (Stone, IAEA, INDC(NDS)-0833, 2021). A site's number counts its element's sites in the structure's order.", "Spin–orbit coupling is left out, which can move the gradients at and beside In and I. In our tests it moved some heavy elements' by next to nothing, and Bi's in Bi₂Se₃ by over half.", "The remaining notes are on the crystal's structure and ground state.", "The gap of a halide in r²SCAN+rVV10 is typically 25 to 35% too narrow, by our tests."], "values": {"sites": {"Li1": {"Vzz_1e21_V_per_m2": 0.013, "asymmetry": 0.07, "isotope": "7Li", "quadrupole_coupling_size_MHz": 0.012, "highest_NQR_line_MHz": 0.006}, "Li2": {"Vzz_1e21_V_per_m2": 0.022, "asymmetry": 0.46, "isotope": "7Li", "quadrupole_coupling_size_MHz": 0.021, "highest_NQR_line_MHz": 0.011}, "In": {"Vzz_1e21_V_per_m2": -3.22, "asymmetry": 0.57, "isotope": "115In", "quadrupole_coupling_size_MHz": 60.1, "highest_NQR_line_MHz": 9.74}, "I1": {"Vzz_1e21_V_per_m2": 10.1, "asymmetry": 0.79, "Vzz_axis": "towards a neighbouring Li", "isotope": "127I", "quadrupole_coupling_size_MHz": 168, "highest_NQR_line_MHz": 45.9}, "I2": {"Vzz_1e21_V_per_m2": -7.22, "asymmetry": 0.04, "Vzz_axis": "at 58° to its shortest bond (to Li)", "isotope": "127I", "quadrupole_coupling_size_MHz": 120, "highest_NQR_line_MHz": 36.0}, "I3": {"Vzz_1e21_V_per_m2": 5.15, "asymmetry": 0.26, "Vzz_axis": "at 78° to its shortest bond (to Li)", "isotope": "127I", "quadrupole_coupling_size_MHz": 85.6, "highest_NQR_line_MHz": 25.4}}}, "structure": {"cell": {"a": 26.84, "b": 4.584, "c": 7.07, "beta": 103.91}, "sites": [["Li", "4i", 0.0547, 0, 0.4061], ["Li", "4i", 0.2933, 0, 0.4777], ["In", "4i", 0.3633, 0, 0.098], ["I", "4i", 0.0477, 0, 0.7911], ["I", "4i", 0.2321, 0, 0.7386], ["I", "4i", 0.3952, 0, 0.6599]], "relaxed_in": "r²SCAN+rVV10", "starting_structure": "a calculated one from the Alexandria database"}, "ground_state": {"method": "r²SCAN+rVV10", "program": "dft", "energy_above_hull_meV_per_atom": 49, "magnetic_order": "none"}, "notes_on_the_results": {"notes": ["By Löwdin's projections, I1's p orbital along the axis of Vzz holds 1.77 electrons, and the two across it 1.84 each on average; I2's p orbital along the axis of Vzz holds 1.88 electrons, and the two across it 1.84 each on average; I3's p orbital along the axis of Vzz holds 1.80 electrons, and the two across it 1.88 each on average. These counts move charge from anions to cations, so they compare only between sites with like neighbours, and to about 0.03 electron. In our tests an imbalance of under 0.2 electron followed the gradient poorly."]}, "run_times": {"this_property": ["r²SCAN+rVV10 single point with electric field gradients (12 atoms, 96 k-points): 13 s on 16 vCPUs (Intel Xeon).", "r²SCAN+rVV10 single point (12 atoms, 96 k-points): 26 s on 16 vCPUs (Intel Xeon).", "Together these used 10 vCPU-minutes."]}}